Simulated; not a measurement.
{"formula": "Ta6MoCr", "space_group": "I4/mmm", "property": "optical response and colour of a metal", "method": {"name": "r²SCAN", "program": "dft", "known_error": "In our tests on 21 metals, its reflectance near 633 nm missed the measured one by 4 percentage points in the median, but by 19 to 28 in copper, TiN and AuAl₂, and in an earlier test by 38 in VN."}, "notes": ["The spectrum is that of independent particles, without local fields or spin–orbit coupling. The free electrons' damping isn't calculated, but taken as 0.1 eV. The transitions between bands are smeared by 0.1 eV, and their lifetimes, which would smooth peaks and dips, are left out.", "A reflectance is a flat surface's at normal incidence, and the colour is that of its mirror reflection in daylight. They and ε are means over polarisations. The film is free-standing and has that mean ε, and the sunlight is AM1.5G. The sphere is far smaller than the wavelength, and a value for a range is a mean over photon energy.", "These are the figures of the magnetic order that is given, and can change much with that order. The plasma energy and colour can be far off if the moments are false.", "The lowest plasmon is taken as the first energy at which ε₁ rises through zero with an ε₂ under 2, or under 5 if that zero is sharp. The strongest peak of energy loss can lie far higher. Over 8 eV ε₁ often grazes zero, so the plasmon can be many eV wide, and another zero could have counted. Its energy hasn't been tested against measurement.", "The remaining notes are on the crystal's structure and ground state.", "r²SCAN puts the magnetic metals Cr, Fe and Co too low in energy beside many of their compounds, so one that has been made can seem unstable, most of all where that element is among its competing phases.", "r²SCAN can give a metal moments that are too large, or that the real one lacks, and can choose the wrong order."], "caution": "The crystal's structure or ground state is in some doubt; see the notes after the results.", "structure": {"cell": {"a": 4.545, "c": 13.157}, "sites": [["Ta", "4e", 0, 0, 0.2515], ["Ta", "8g", 0, 0.5, 0.1181], ["Mo", "2a", 0, 0, 0], ["Cr", "2b", 0, 0, 0.5]], "relaxed_in": "r²SCAN", "starting_structure": "a calculated one from the Alexandria database"}, "values": {"unscreened_plasma_energy_of_free_electrons_eV": 6.28, "least_unscreened_plasma_energy_over_polarisations_eV": 5.22, "polarisation_of_plasmon_and_onset": "across c", "lowest_plasmon_eV": 22.24, "interband_onset_eV": null, "reflectance_percent": {"450 nm": 51, "550 nm": 49, "633 nm": 53, "650 nm": 54}, "permittivity_at_633_nm": {"ε1": -0.53, "ε2": 18}, "interband_ε2": {"0.5 eV": 74, "0.75 eV": 31, "1 eV": 22, "1.25 eV": 20, "1.5 eV": 20, "2 eV": 17, "3 eV": 19, "5 eV": 15}, "plasmonic_quality_−ε1/ε2_at_633_nm": 0.03, "colour_CIELAB": {"L*": 76, "a*": 2, "b*": -1, "C*": 2}, "sunlight_absorbed_by_an_opaque_piece_percent": 37, "daylight_through_a_10_nm_film_percent": 25, "width_of_hyperbolic_range_eV": 0.0, "absorption_of_a_small_sphere_in_water_um2_per_um3": {"400 to 700 nm": 13, "700 to 1350 nm": 5.4}, "mean_interband_ε2_from_800_to_2500_nm": 28}, "ground_state": {"method": "r²SCAN", "program": "dft", "energy_above_hull_meV_per_atom": 56, "magnetic_order": "ferromagnetic", "kind_of_order_is_decided_in_this_method": false}, "notes_on_the_results": {"notes": ["The free electrons' plasma energy is 6.28 eV (6.8 across c and 5.2 along c). The plasmon is given for light polarised across c, where the crystal conducts best. That polarisation's ε₁ first rises through zero at 2.09 eV, but with an ε₂ of 16 that is too damped to count as a plasmon. The lowest zero that is sharp, or has little loss, is the plasmon at 22.24 eV.", "For light polarised across c, the ε₂ of the transitions between bands is already over 1 at 0.3 eV, the lowest energy that is looked at, so no onset is given. A clear window, in which it stays under 1 just above the plasmon, is looked for only where the plasmon lies under 5 eV.", "At 633 nm, by axis, ε is −2.0 + 16i across c and 2.5 + 20i along c.", "The absorption of a small sphere of it in water has no strong, clear peak between 0.5 and 5 eV, but rises to 36 μm² per μm³ by 5 eV. The sphere's plasmon needs ε₁ near −3.5 and a small ε₂.", "From 3.50 eV to 3.90 eV, ε₁ is negative for one polarisation and positive for another, and that is the widest of several such stretches. But to count as hyperbolic it has to be larger in size than ε₂ in both, and no such range is 0.05 eV wide. Within that stretch it comes nearest at 3.81 eV, where ε is −0.40 + 17i across c and 0.40 + 17i along c.", "The remaining notes are on the crystal's structure and ground state.", "The magnetic order is undecided, since the lowest states are too close to rank with confidence."]}, "run_times": {"this_property": ["r²SCAN single point with independent-particle optics (8 atoms, 1,024 k-points, 137 bands, k·p interpolation between the k-points, spin-polarised): 50 s on 16 vCPUs (AMD EPYC)."]}}